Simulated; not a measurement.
{"material": "amorphous Sb₁₈S₃₆Se₂₇Te₁₉", "family": "infrared chalcogenide glasses", "design": {"base": "S", "second": "Te", "second_percent": 19, "third": "Se", "third_percent": 27, "fourth": "Sb", "fourth_percent": 18}, "nominal_atomic_percent": {"S": 36.0, "Sb": 18.0, "Se": 27.0, "Te": 19.0}, "method": "One cell of this glass. A learned potential (a NEP) made a melt of about 100 atoms at 1400 K. The DFT code then cooled it on r²SCAN+rVV10's own forces, from 1200 to 300 K at 14 K/ps under 0.3 GPa, at Γ, with large-core PAW datasets, a cutoff of 300 eV, a smearing of 0.15 eV, steps of 7 fs and a loose convergence of the electrons. It then relaxed the atoms and the volume at 0 K, with its usual datasets. One cell's values scatter about the glass's. The load was chosen to bring six trial glasses near their measured densities when a learned potential cooled them. So fast a quench leaves more disorder than a real glass has, and the composition may really crystallise or unmix. The DFT code calculated the cells in r²SCAN+rVV10 at Γ, without spin. A cell counts as relaxed if no force is over 0.15 eV/Å. A learned potential proposes how the ions follow a strain or a field, and directions in which it slides are pinned. That can leave one cell's modulus a fifth too high. The moduli are Voigt's averages, an upper bound. Neighbours are counted within 0.4 Å of the sum of their covalent radii but not across four-membered rings, and their means are over the atoms. The mean bond length averages each kind of bond's median. The formation energy is from the elements' crystals, in the same build and at the same cutoff but on their own k-meshes, with no correction. The electrons' responses are plain r²SCAN's. ε∞ and the Born charges are by perturbation theory, on a shifted 2×2×2 mesh. The spectrum is the DFT code's, of independent electrons on a 2×2×2 mesh, with the empty bands raised by HSE06's shift. Tauc's line is fitted where α is 100,000 to 400,000 per cm. The index is at 1550 nm, from that spectrum alone. The index leaves out the defects' absorption, below the Tauc gap or under 0.25 eV in r²SCAN. From that cut up to the foot of the range of Tauc's fit, or to 0.2 eV above the cut if that is higher, ε₂ is capped by a curve of Tauc's form, (1 − cut/E)², which is scaled to meet the spectrum there, so that ε₂ falls to zero with no step. That shape is a choice. The cut, and the share of ε₂ that the cap keeps, are the whole glass's. A nearly gapless cell's index can be a fifth from the others'. In plain r²SCAN this cell's gap is 1.13 eV at Γ, but 0.92 eV on the spectrum's mesh, so a gap at Γ overstates its band gap.", "check_against_measurements": "None of these values has been checked against measurements.", "atoms_in_the_cell": {"S": 36, "Sb": 18, "Se": 27, "Te": 19}, "density_g_per_cm3": 4.189, "youngs_modulus_gpa": null, "mean_coordination": 2.2, "mean_bond_length_angstrom": 2.469, "formation_energy_ev_per_atom": -0.02, "static_dielectric_constant": 13.071, "refractive_index": 2.84, "tauc_gap_ev": 1.328, "bulk_modulus_gpa": null, "shear_modulus_gpa": null, "electronic_dielectric_constant": 8.024, "hse06_gap_between_levels_at_gamma_ev": 1.551, "failures": [], "structure_relaxed_by_dft": {"cubic_cell_side_angstrom": 14.632, "positions_angstrom": {"S": [[11.5, 13.105, 4.372], [6.963, 7.403, 2.394], [12.342, 2.594, 8.037], [12.867, 2.494, 3.455], [11.246, 7.87, 6.666], [5.459, 12.588, 7.185], [13.297, 8.49, 11.885], [14.328, 8.459, 4.78], [3.137, 12.2, 12.205], [4.559, 2.365, 5.955], [10.035, 5.705, 1.636], [4.81, 9.399, 4.392], [1.189, 1.098, 4.213], [7.62, 14.006, 12.075], [0.615, 4.199, 0.608], [9.32, 11.872, 0.018], [10.684, 0.423, 10.553], [1.49, 8.548, 9.689], [12.544, 3.108, 10.028], [9.515, 10.927, 6.857], [1.132, 14.301, 10.426], [6.117, 10.745, 13.389], [13.104, 10.217, 8.623], [6.571, 7.646, 7.199], [13.736, 1.48, 4.897], [6.739, 5.515, 13.969], [12.519, 1.19, 10.865], [14.315, 12.855, 10.651], [4.727, 5.333, 14.291], [10.214, 9.122, 9.927], [13.608, 5.36, 6.36], [4.558, 9.649, 9.686], [1.03, 1.053, 2.222], [12.886, 10.614, 14.515], [11.41, 11.883, 11.617], [0.339, 13.649, 13.927]], "Sb": [[6.618, 3.225, 2.732], [14.196, 8.046, 8.175], [14.619, 13.423, 1.736], [0.509, 11.642, 8.508], [14.523, 6.13, 13.86], [11.019, 9.496, 12.2], [4.428, 4.777, 5.485], [3.386, 8.215, 8.122], [3.568, 6.617, 12.482], [6.911, 9.214, 9.076], [10.881, 7.862, 0.89], [8.237, 11.598, 12.444], [1.902, 4.699, 9.321], [11.574, 12.675, 13.936], [13.737, 9.7, 2.673], [0.531, 11.295, 13.291], [12.422, 6.827, 4.781], [11.735, 10.222, 5.98]], "Se": [[10.283, 5.823, 13.999], [4.168, 5.867, 9.068], [7.975, 9.091, 1.321], [1.98, 10.462, 0.783], [3.22, 4.497, 3.178], [11.835, 2.554, 0.21], [4.895, 7.926, 2.549], [11.993, 0.935, 1.91], [13.918, 13.541, 7.209], [4.34, 13.579, 13.544], [7.009, 13.622, 6.062], [13.454, 7.22, 1.517], [6.898, 4.904, 4.66], [10.277, 12.697, 7.915], [4.941, 1.573, 3.9], [1.944, 6.457, 3.766], [7.641, 12.296, 4.147], [1.989, 7.575, 14.323], [7.192, 3.875, 9.259], [7.066, 7.321, 10.808], [1.846, 4.724, 11.951], [11.199, 9.695, 3.286], [3.013, 13.132, 10.194], [2.288, 12.362, 2.143], [7.142, 8.807, 13.717], [8.736, 3.876, 11.072], [8.934, 2.22, 3.311]], "Te": [[10.464, 3.745, 7.054], [3.254, 13.36, 6.43], [5.64, 12.34, 2.658], [1.987, 11.03, 5.694], [6.181, 0.069, 1.205], [8.902, 0.28, 1.598], [9.64, 6.819, 10.484], [3.165, 2.187, 9.198], [0.727, 4.466, 4.891], [7.652, 3.319, 13.327], [14.122, 12.495, 4.891], [10.451, 14.436, 5.999], [4.924, 2.355, 11.318], [9.535, 0.552, 12.813], [14.154, 2.637, 13.784], [6.885, 9.402, 5.469], [3.404, 1.315, 13.374], [8.263, 2.233, 7.648], [12.941, 6.688, 10.34]]}}, "notes_on_the_results": {"why_null": "Values of youngs_modulus_gpa, bulk_modulus_gpa and shear_modulus_gpa that aren't known to be sound are left out."}, "run_times": ["melt and quench on a learned NEP in LAMMPS, and an anneal on PET-MAD-S 1.6, of which only 4 hot melts are used here, 6 runs (100 atoms): 1,067 to 1,202 s each on 4 vCPUs (AMD EPYC).", "r²SCAN+rVV10 dynamics in the DFT code, for one of a quench's four stages, 16 runs (100 atoms): 269 to 448 s each on one H100.", "r²SCAN+rVV10 relaxation, 4 runs (100 atoms): 132 to 523 s each on 8 vCPUs (AMD EPYC).", "r²SCAN optical spectrum and HSE06 levels in the DFT code, 4 runs (100 atoms): 124 to 505 s each on 16 vCPUs (AMD EPYC, Intel Xeon).", "r²SCAN+rVV10 elastic constants in the DFT code, with the ions' moves proposed by the learned potential PET-MAD-S 1.6, 4 runs (100 atoms): 243 to 568 s each on 16 vCPUs (AMD EPYC, Intel Xeon).", "r²SCAN response to a field in the DFT code, 3 runs (100 atoms): 19 to 22 s each on one H100.", "r²SCAN+rVV10 force constants in the DFT code, along moves proposed by the learned potential PET-MAD-S 1.6, 3 runs (100 atoms): 129 to 275 s each on 16 vCPUs (AMD EPYC, Intel Xeon)."]}